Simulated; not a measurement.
{"formula": "Na3BO3", "space_group": "P2_1/c", "property": "electric field gradients and quadrupole couplings", "method": {"name": "r²SCAN", "program": "dft", "known_error": "In our tests on 74 crystals, 83 quadrupole couplings of various elements lay typically 10% from the measured ones, and within 25% four times in five, though small ones can be far off."}, "notes": ["The gradients are for atoms at rest. Vzz is the tensor's principal value of largest size. A coupling is the size of eQVzz/h, for the isotope's tabulated quadrupole moment Q (Stone, IAEA, INDC(NDS)-0833, 2021). A site's number counts its element's sites in the structure's order.", "The remaining notes are on the crystal's structure and ground state.", "The gap in r²SCAN is typically 20 to 30% too narrow, by our tests."], "caution": "Some of these results are doubtful; see the notes after them.", "values": {"sites": {"Na1": {"Vzz_1e21_V_per_m2": 1.29, "asymmetry": 0.45, "isotope": "23Na", "quadrupole_coupling_size_MHz": 3.23, "highest_NQR_line_MHz": 1.67}, "Na2": {"Vzz_1e21_V_per_m2": -0.88, "asymmetry": 0.8, "isotope": "23Na", "quadrupole_coupling_size_MHz": 2.22, "highest_NQR_line_MHz": 1.22}, "Na3": {"Vzz_1e21_V_per_m2": 1.11, "asymmetry": 0.27, "isotope": "23Na", "quadrupole_coupling_size_MHz": 2.8, "highest_NQR_line_MHz": 1.42}, "B": {"Vzz_1e21_V_per_m2": 2.65, "asymmetry": 0.02, "Vzz_axis": "at 88° to its shortest bond (to O)", "isotope": "11B", "quadrupole_coupling_size_MHz": 2.6, "highest_NQR_line_MHz": 1.3}, "O1": {"Vzz_1e21_V_per_m2": -6.34, "asymmetry": 0.62, "isotope": "17O", "quadrupole_coupling_size_MHz": 3.92, "highest_NQR_line_MHz": 1.1}, "O2": {"Vzz_1e21_V_per_m2": -6.61, "asymmetry": 0.55, "isotope": "17O", "quadrupole_coupling_size_MHz": 4.09, "highest_NQR_line_MHz": 1.17}, "O3": {"Vzz_1e21_V_per_m2": -6.57, "asymmetry": 0.62, "isotope": "17O", "quadrupole_coupling_size_MHz": 4.07, "highest_NQR_line_MHz": 1.15}}}, "structure": {"cell": {"a": 5.661, "b": 7.408, "c": 9.535, "beta": 123.45}, "sites": [["Na", "4e", 0.0471, 0.1503, 0.4292], ["Na", "4e", 0.2073, 0.5266, 0.4543], ["Na", "4e", 0.4019, 0.2197, 0.2763], ["B", "4e", 0.2795, 0.6608, 0.8461], ["O", "4e", 0.0589, 0.6484, 0.8702], ["O", "4e", 0.2521, 0.5828, 0.7058], ["O", "4e", 0.4853, 0.2331, 0.0473]], "relaxed_in": "r²SCAN", "starting_structure": "a measured one from the Crystallography Open Database"}, "ground_state": {"method": "r²SCAN", "program": "dft", "energy_above_hull_meV_per_atom": 0, "magnetic_order": "none"}, "notes_on_the_results": {"notes": ["Among the atoms of B, Vzz lies along 2 different directions.", "By Löwdin's projections, B's p orbital along the axis of Vzz holds 0.62 electrons, and the two across it 0.66 each on average. These counts move charge from anions to cations, so they compare only between sites with like neighbours, and to about 0.03 electron. In our tests an imbalance of under 0.2 electron followed the gradient poorly.", "Where the asymmetry is near 1, Vzz's sign and axis say little."]}, "run_times": {"this_property": ["r²SCAN single point with electric field gradients (28 atoms, 120 k-points): 8 s on 16 vCPUs (AMD EPYC).", "r²SCAN single point (28 atoms, 120 k-points): 14 s on 16 vCPUs (AMD EPYC).", "Together these used 5.9 vCPU-minutes."]}}